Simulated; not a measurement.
{"formula": "GaSiSe3", "space_group": "P-31m", "property": "large polarons", "method": {"name": "r²SCAN+rVV10, by Fröhlich's model and Feynman's solution of it, from the band masses, the Born charges and the vibrations at Γ, with the response to a field in r²SCAN", "program": "dft", "known_error": "In our tests on six simple semiconductors and halides, the electrons' coupling lay within 20% of the value that follows from measurements in five (listed by Devreese, arXiv:cond-mat/0004497) and was half of it in CuCl (whose measured phonon we took from memory), and holes, edges of d or f bands and compounds of Pb, Bi or Po weren't tested."}, "notes": ["Spin–orbit coupling is left out. Where an edge is made of the levels of Se, other than s levels, it can change that carrier's mass severalfold, and the other values change with the mass.", "Masses are in electron masses, at the polar phonons' energy from each band edge, and α is the Fröhlich coupling. The model leaves out short-range forces, which can trap a carrier whatever its α.", "Here k is in the reciprocal vectors of the cell that is given.", "The remaining notes are on the crystal's structure and ground state.", "The gap in r²SCAN+rVV10 is typically 20 to 30% too narrow, by our tests."], "caution": "Some of these results are doubtful; see the notes after them.", "values": {"electron_frohlich_coupling": 0.463, "electron_polaron_binding_meV": 11, "electron_polaron_mass_m_e": 0.15, "hole_frohlich_coupling": 1.44, "hole_polaron_binding_meV": 35, "hole_polaron_mass_m_e": 1.4, "mean_longitudinal_polar_phonon_meV": 24}, "structure": {"cell": {"a": 6.315, "c": 6.682}, "sites": [["Ga", "2c", "1/3", "2/3", 0], ["Si", "2e", 0, 0, 0.1688], ["Se", "6k", 0.3505, 0, 0.2493]], "relaxed_in": "r²SCAN+rVV10", "starting_structure": "a calculated one from the Alexandria database"}, "ground_state": {"method": "r²SCAN+rVV10", "program": "dft", "energy_above_hull_meV_per_atom": 58, "magnetic_order": "none"}, "notes_on_the_results": {"notes": ["ε∞ is 8.58 and ε₀ is 16.4, and 1/ε∞ − 1/ε₀, as a mean over directions, is 0.0520. The longitudinal polar modes that screen most lie between 18 and 54 meV. One mean stands for them only roughly.", "Electrons, at Γ: the conductivity mass is 0.14, and α uses ⟨√m⟩² = 0.14. Summed over the polar modes, α is 0.46, and with a mean phonon of 24 meV the length √(ħ/2mω) is 34.2 Å. The polaron is bound by 11.1 meV, and its mass is 0.15. Another valley at a point near k = (0.63, −0.27, 0.32), 0.07 eV further from the gap, is left out.", "Holes, at a point near k = (0.32, 0.2, 0.12): the conductivity mass is 0.98, and α uses ⟨√m⟩² = 1.3. Summed over the polar modes, α is 1.44, and with a mean phonon of 24 meV the length √(ħ/2mω) is 11.1 Å. The polaron is bound by 35.4 meV, and its mass is 1.4. With the band's anisotropy, the coupling is taken to add to the polaron's mass as α = 2.00 would in a round band. By direction and band, the masses run from about 0.45 to 6.7 or more, so one mass stands for them only roughly.", "With so narrow a calculated gap, ε∞ and a light band's mass can be far off, and the polarons' values with them."]}, "run_times": {"this_property": ["r²SCAN+rVV10 finite-difference Γ-point phonons with their ground state (10 atoms, 81 k-points): 59 s on 16 vCPUs (Intel Xeon).", "r²SCAN DFPT permittivity and Born charges with their ground state (10 atoms, 81 k-points, further k-points of its own for the field's response): 47 s on 16 vCPUs (Intel Xeon).", "r²SCAN+rVV10 single point with band energies, 5 runs (10 atoms, 4×4×4 k-mesh): from 8 s (bands at 1 k-point) to 21 s (bands at 56 k-points) on 4 vCPUs (Intel Xeon), summing to 66 s.", "r²SCAN+rVV10 single point with band energies (10 atoms, 4×4×4 k-mesh, bands at 393 k-points): 17 s on 16 vCPUs (Intel Xeon).", "Together these used 37 vCPU-minutes."]}}